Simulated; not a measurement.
{"formula": "LiTbSe2", "space_group": "R-3m", "property": "point defect", "of": {"defect": "Br on Se's site"}, "method": {"name": "HSE06 supercell at one k-point, with the atoms held where r²SCAN left them after a search in PBEsol, and corrected for its size", "program": "VASP 6.6.1, with our DFT code for the band gap and the permittivities, and pydefect 0.10.1 for the correction"}, "notes": ["Charges from +1 to −1 were calculated, in a supercell of 48 atoms whose images lie 10.7 Å apart. There, at one mean-value k-point, away from Γ, VASP relaxed eight defect structures with PBEsol, and then, with r²SCAN, the best at each charge that the defect held. A relaxation stops, often at its first step in the second functional, once it is predicted to gain under 4 meV more in the first or 8 meV in the second, and that gain is counted. One that runs out of steps may have up to 50 meV left. The size correction (after Kumagai and Oba) uses a static permittivity of 17 to 21 by axis.", "Only the nearest neighbours are listed, so longer bonds may be left out.", "A shallow level's depth isn't the hybrid's own, since the model takes its mass and permittivity from the study in r²SCAN.", "The remaining notes are on the crystal's structure and ground state.", "Tb is calculated as trivalent, with its 4f electrons held in the core, so their moment and levels are left out. Its PAW file is pslibrary's, regenerated with an added f projector that was set by agreement with VASP.", "The gap in r²SCAN is typically 20 to 30% too narrow, by our tests."], "caution": "Some of these results are doubtful; see the notes after them.", "values": {"host_band_gap_eV": 2.31, "stable_charges": [1, 0], "further_charges_may_be_stable": true, "transition_levels": [{"charges": "+1/0", "above_valence_band_eV": 2.29, "below_conduction_band_eV": 0.02, "kind": "shallow donor"}]}, "structure": {"cell": {"a": 4.074, "c": 19.484}, "sites": [["Li", "3a", 0, 0, 0], ["Tb", "3b", 0, 0, 0.5], ["Se", "6c", 0, 0, 0.2507]], "relaxed_in": "r²SCAN", "starting_structure": "a calculated one from the Materials Project"}, "ground_state": {"method": "r²SCAN", "program": "our DFT code", "energy_above_hull_meV_per_atom": 0, "magnetic_order_without_4f_moments": "none"}, "notes_on_the_results": {"notes": ["VASP then ran HSE06 on two of the defect's structures and on the perfect cell, with the atoms held. Those are the states that were stable in r²SCAN or might become so, and the hybrid hasn't tested any other charge. The valence-band top is the perfect cell's highest level, moved by r²SCAN's step from its k-point to the true top, and the gap of 2.3 eV is HSE06's by our DFT code. The 4f electrons of Tb are held in the core, so any band edge, level or trapping that they would bring is left out.", "As the Fermi level rises through the gap, the defect's charge goes from +1 to 0. (+1/0) is shallow: no deeper state of its electron was found, and a hydrogen-like model with a calculated band mass of 0.43 free-electron masses binds it by roughly 0.016 eV. No negative state was found to be stable in the gap.", "Counting from the valence-band top, the study from r²SCAN's energies, in the same gap, has (+1/0) shallow, about 0.016 eV from the conduction-band bottom by a hydrogen-like model.", "At a charge of +1, it has 3 Tb at 2.99 Å and 3 Li at 3.11 Å, where Se had 3 Li at 2.85 Å and 3 Tb at 2.87 Å.", "In HSE06 some of the charge is in a band at a charge of 0, so that state is left out.", "At a charge of −1 the extra electrons spread widely from each of the search's usual starting structures that settled in PBEsol, whose conduction band lies too low. So three distorted starting structures were relaxed again at a k-point where that band lies 0.28 eV higher. None gave a settled structure with those electrons localised in the gap. A DX centre isn't ruled out.", "These further numbers aren't settled. A state at a charge of 0 isn't counted, since some of the charge is in a band. If it is counted, then by HSE06's own states, at +1 and 0, (+1/0) lies 0.15 eV inside the conduction band. The energy of so spread an electron depends on the cell. At its one k-point, the perfect crystal's lowest empty level lies 0.38 eV above the conduction-band bottom, and the electron gains up to 0.12 eV by exchange with itself.", "The remaining notes are on the crystal's structure and ground state.", "Learned potentials relaxed some other structures of this formula and put them higher, and DFT didn't calculate them, so one may still be lower."], "on_the_method": {"known_error": "Twenty donors' levels were 0.13 eV from measured ones on average, but the eight deeper than 0.1 eV were 0.3 off and the worst 1.2."}}, "run_times": {"this_property": ["Our DFT code, r²SCAN single point (4 atoms, 108 k-points): 7 s on 4 vCPUs (AMD EPYC).", "Our DFT code, HSE06 single point with band energies (4 atoms, 108 k-points, bands at 1 k-point): 25 s on 16 vCPUs (AMD EPYC).", "Our DFT code, r²SCAN single point with band energies (4 atoms, 196 k-points, bands at 4 k-points): 8 s on 4 vCPUs (AMD EPYC).", "Our DFT code, r²SCAN DFPT Γ-point phonons, permittivity and Born charges with their ground state (4 atoms, 108 k-points, 864-point k-mesh for the field's response in a reduced basis, 1,176-point k-mesh for the sum of the electric susceptibility): 3.1 min on 4 vCPUs (Intel Xeon 6975P-C).", "Our DFT code, r²SCAN DFPT Γ-point phonons with their ground state (4 atoms, 392 k-points): 1.7 min on 4 vCPUs (Intel Xeon 6975P-C).", "pydefect, finite-size charge corrections, 8 runs: 2 s each on 4 vCPUs, summing to 16 s.", "Its runs, timed or not, include those on the perfect crystal, and the semilocal search for the defect's structures."]}}